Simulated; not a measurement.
{"formula": "Na3GaB4O9", "space_group": "P2_1/m", "property": "band gap", "method": {"name": "HSE06, without phonons or spin–orbit coupling, but for the values that name the coupling", "program": "dft"}, "values": {"band_gap_eV": 6.37, "gap_type": "direct", "valence_top_at": "Γ", "conduction_bottom_at": "Γ", "least_direct_gap_eV": 6.37, "band_gap_with_spin_orbit_eV": 6.37}, "structure": {"cell": {"a": 6.216, "b": 8.688, "c": 6.794, "beta": 99.28}, "sites": [["Na", "2e", 0.0767, 0.25, 0.0045], ["Na", "4f", 0.2477, 0.5332, 0.3231], ["Ga", "2e", 0.2925, 0.25, 0.6343], ["B", "2e", 0.484, 0.25, 0.2798], ["B", "2e", 0.6229, 0.25, 0.9719], ["B", "4f", 0.2541, 0.5446, 0.7804], ["O", "2e", 0.2824, 0.25, 0.3635], ["O", "2e", 0.4335, 0.25, 0.0656], ["O", "2e", 0.576, 0.25, 0.7586], ["O", "4f", 0.137, 0.0867, 0.72], ["O", "4f", 0.2346, 0.6106, 0.9602], ["O", "4f", 0.3839, 0.6081, 0.6553]], "relaxed_in": "r²SCAN", "starting_structure": "a measured one from the Crystallography Open Database"}, "ground_state": {"method": "r²SCAN", "program": "dft", "energy_above_hull_meV_per_atom": 0, "band_gap_eV": 5.17, "magnetic_order": "none"}, "notes_on_the_results": {"notes": ["Spin–orbit coupling doesn't change the gap in r²SCAN on this structure, and so is taken not to change HSE06's."], "on_the_method": {"known_error": "In our tests on 19 crystals other than halides to which it gave over 6 eV, HSE06 missed the measured gap, mostly an edge of absorption, by 0.65 eV on average, and was usually too narrow."}}, "run_times": {"this_property": ["HSE06 single point with band energies (34 atoms, 20 k-points, bands at 6 k-points): 40 s on 16 vCPUs (AMD EPYC).", "r²SCAN+SOC single point with band energies (34 atoms, 36 k-points, with a search for the band edges over many further k-points): 28 s on 16 vCPUs (AMD EPYC).", "Together these used 18 vCPU-minutes.", "Of these, the runs added for a study of the band edges with spin–orbit coupling (methods run: r²SCAN+SOC) used 7.5 vCPU-minutes.", "A calculation may also rest on runs that weren't added for it."]}}